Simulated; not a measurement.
{"formula": "Li4NI", "space_group": "Pbcm", "property": "band gap", "method": {"name": "HSE06, without phonons or spin–orbit coupling, but for the values that name the coupling", "program": "dft", "known_error": "In our tests on 150 semiconductors to which it gave 1 to 4 eV, HSE06 missed the measured gap by 0.3 eV on average, and was up to about 1 eV too narrow in ionic ones."}, "notes": ["The change that spin–orbit coupling makes to the gap is from HSE06 made self-consistent with it.", "Coordinates of k are in the reciprocal axes of the conventional cell."], "caution": "The crystal's structure or ground state is in some doubt; see the notes after the results.", "values": {"band_gap_eV": 2.81, "gap_type": "direct", "valence_top_at": "Γ", "conduction_bottom_at": "Γ", "least_direct_gap_eV": 2.81, "band_gap_with_spin_orbit_eV": 2.81, "least_direct_gap_with_spin_orbit_eV": 2.81}, "structure": {"cell": {"a": 7.072, "b": 7.913, "c": 7.738}, "sites": [["Li", "4c", 0.0198, 0.25, 0], ["Li", "4d", 0.0341, 0.5062, 0.25], ["Li", "8e", 0.2652, 0.5199, 0.5274], ["N", "4a", 0, 0, 0], ["I", "4d", 0.4805, 0.6613, 0.25]], "relaxed_in": "r²SCAN", "starting_structure": "a calculated one from the Alexandria database"}, "ground_state": {"method": "r²SCAN", "program": "dft", "energy_above_hull_meV_per_atom": 28, "band_gap_eV": 2.27, "band_gap_with_spin_orbit_eV": 2.27, "magnetic_order": "none"}, "notes_on_the_results": {"notes": ["The valence bands are as high at the zone-boundary point k = (0.5, 0, 0), to within 0.01 eV.", "The remaining notes are on the crystal's structure and ground state.", "Learned potentials relaxed some other structures of this formula and put them higher, and DFT didn't calculate them, so one may still be lower."]}, "run_times": {"this_property": ["HSE06 single point with band energies, 2 runs (24 atoms): 14 s (3×3×3 k-mesh, bands at 1 k-point) and 32 s (36 k-points, bands at 6 k-points) on 16 vCPUs (AMD EPYC).", "HSE06+SOC single point with band energies (24 atoms, 3×3×3 k-mesh, bands at 1 k-point): 77 s on 32 vCPUs (AMD EPYC).", "Together these used 53 vCPU-minutes."]}}